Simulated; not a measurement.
{"formula": "CuAgAuGa", "space_group": "F-43m", "property": "Bader charges", "method": {"name": "r²SCAN, with Bader's analysis of the density", "program": "our DFT code", "known_error": "In our tests on over 100 crystals, our DFT code's and VASP's mean charges of an element differed by 0.01 e in the median, and by about 0.3 e at most, in perchlorates, where our DFT code's match a calculation with all the electrons."}, "notes": ["A Bader charge is not an oxidation state: in a salt it's usually smaller, and in an alloy it also counts how the atoms share the space.", "Our own script averages the atoms' charges, and gives any maximum of the density on a bond between two like atoms of a non-metal or metalloid to those atoms.", "Electrons between the atoms, as in an electride, count as an atom's unless the density has a maximum there.", "The values leave out spin–orbit coupling."], "structure": {"cell": {"a": 6.256}, "sites": [["Cu", "4a", 0, 0, 0], ["Ag", "4c", 0.25, 0.25, 0.25], ["Au", "4d", 0.75, 0.75, 0.75], ["Ga", "4b", 0.5, 0.5, 0.5]], "relaxed_in": "r²SCAN", "starting_structure": "a calculated one from the Alexandria database"}, "values": {"mean_charges_e": {"Cu": 0.25, "Ag": -0.07, "Au": -0.73, "Ga": 0.55}, "mean_basin_volumes_Å3": {"Cu": 11.9, "Ag": 16.3, "Au": 20.1, "Ga": 12.9}}, "ground_state": {"method": "r²SCAN", "program": "our DFT code", "energy_above_hull_meV_per_atom": 89, "magnetic_order": "none"}, "run_times": {"this_property": ["Our DFT code, r²SCAN single point with Bader charges (4 atoms, 15×15×15 k-mesh): 19 s on 4 vCPUs (Intel Xeon)."]}}